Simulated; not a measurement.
{"formula": "La2MnPt4Sn3", "space_group": "P-4m2", "property": "electric field gradients and quadrupole couplings", "method": {"name": "r²SCAN", "program": "dft", "known_error": "In our tests on 74 crystals, none a known magnet or with a U, 83 quadrupole couplings lay typically 10% from the measured ones, but small ones can be far off, and in four salts with nearly degenerate d orbitals Fe's Mössbauer splittings were mostly 1.6 to 3 times too large."}, "notes": ["Spin–orbit coupling is left out, which can move the gradients at and beside Pt and Sn. In our tests it moved some heavy elements' by next to nothing, and Bi's in Bi₂Se₃ by over half.", "The gradients are those of the magnetic state, whose order, uneven filling of the orbitals or slight distortion can give a site a gradient or an asymmetry that the structure's symmetry forbids.", "The remaining notes are on the crystal's structure and ground state.", "r²SCAN can give a metal moments that are too large, or that the real one lacks, and can choose the wrong order."], "caution": "Some of these results are doubtful; see the notes after them.", "values": {"sites": null}, "structure": {"cell": {"a": 4.569, "c": 10.628}, "sites": [["La", "2g", 0, 0.5, 0.2532], ["Mn", "1a", 0, 0, 0], ["Pt", "1c", 0.5, 0.5, 0.5], ["Pt", "1d", 0, 0, 0.5], ["Pt", "2g", 0, 0.5, 0.8749], ["Sn", "1b", 0.5, 0.5, 0], ["Sn", "2g", 0, 0.5, 0.6298]], "relaxed_in": "r²SCAN", "starting_structure": "a calculated one from the Alexandria database"}, "ground_state": {"method": "r²SCAN", "program": "dft", "energy_above_hull_meV_per_atom": 59, "magnetic_order": "antiferromagnetic"}, "notes_on_the_results": {"notes": ["The gradients are for atoms at rest. Vzz is the tensor's principal value of largest size, in 10²¹ V/m², and η its asymmetry. A site's number counts its element's sites in the structure's order. None is given as a value, since a gradient at Pt didn't settle.", "The gradient at Pt1 didn't settle, since its Vzz of about −0.96 changes by 0.30 on a coarser mesh of k-points.", "At Pt2, Vzz = −2.45 along c and η = 0.", "At Pt3, Vzz = +21.1 at right angles to c and η = 0.79.", "By Löwdin's projections, Pt2's d orbitals hold 9.10 electrons, and dxy + dx²−y² − (dxz + dyz)/2 − dz² is +0.03, with z along the axis of Vzz; Pt3's d orbitals hold 9.10 electrons, and dxy + dx²−y² − (dxz + dyz)/2 − dz² is −0.02, with z along the axis of Vzz. These counts move charge from anions to cations, so they compare only between sites with like neighbours, and to about 0.03 electron. A positive imbalance makes Vzz more positive, but uneven p orbitals, which aren't counted, often outweigh it.", "Vzz at other sites: La +2.37, Mn +3.35, Sn1 +1.42, Sn2 −2.19.", "At another element's site that isn't called unsure, a coarser mesh of k-points may change the gradient by up to a quarter, or by 0.04 × 10²¹ V/m² where it is small."]}, "run_times": {"this_property": ["r²SCAN single point with electric field gradients, 2 runs (20 atoms, spin-polarised, 800 eV cutoff): 1.9 min (192 k-points) and 3.9 min (392 k-points) on 16 vCPUs (Intel Xeon).", "r²SCAN single point (20 atoms, 192 k-points, spin-polarised): 1.7 min on 16 vCPUs (Intel Xeon).", "Together these used 2.0 vCPU-hours."]}}